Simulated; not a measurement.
{"formula": "YNiAl", "space_group": "P-62m", "property": "relaxed structure and ground state", "method": {"name": "B3LYP", "program": "dft", "in_general": "The crystal is relaxed with density functional theory in a plane-wave PAW code, using B3LYP, a hybrid functional that was fitted to molecules, with a fifth of exact exchange, with spin. DFT starts from a learned potential's guess (PET-MAD or PET-OMat) where that lies near the starting structure, and from the starting structure too where the guess goes far. A few collinear magnetic orders are tried wherever a moment survives, and the relaxation keeps the starting symmetry unless such an order lowers it. All this is at 0 K, for perfectly ordered crystals, without zero-point energy, spin–orbit coupling, a Hubbard U or long-range dispersion forces. Here r²SCAN relaxes each crystal first and searches its magnetic orders. B3LYP then relaxes it again on a coarser k-mesh, and its energy is corrected to the usual mesh by the change that r²SCAN shows between the two. In HSE06, where we tested it, that leaves an error of about 2 meV per atom in an insulator, and up to 20 in a metal. Where both functionals give a crystal no moments and a gap of over 0.15 eV, and r²SCAN shows that the coarser mesh displaces its structure, that is corrected in the same way.", "caveats": ["Elemental Ni's magnetic order and energy are in doubt, since its d orbitals have several states. In our tests in HSE06, a ferromagnet of lower symmetry lay 0.05 eV per atom below the cubic one that was compared."]}, "notes": ["B3LYP began from r²SCAN's result, and ran on a coarser k-mesh. Its energy is corrected to the usual mesh by the change that r²SCAN shows between the two, which in a metal leaves it uncertain by 5 to 20 meV per atom.", "Elemental Ni's magnetic order and energy are in doubt, since its d orbitals have several states. In our tests in HSE06, a ferromagnet of lower symmetry lay 0.05 eV per atom below the cubic one that was compared."], "structure": {"cell": {"a": 7.048, "c": 3.89}, "sites": [["Y", "3f", 0.4167, 0, 0], ["Ni", "1a", 0, 0, 0], ["Ni", "2d", "1/3", "2/3", 0.5], ["Al", "3g", 0.7689, 0, 0.5]], "relaxed_in": "B3LYP", "starting_structure": "a calculated one from the Materials Project", "before_relaxation": {"space_group": "P-62m", "cell": {"a": 6.938, "c": 3.888}, "sites": [["Y", "3f", 0.417, 0, 0], ["Ni", "1a", 0, 0, 0], ["Ni", "2d", "1/3", "2/3", 0.5], ["Al", "3g", 0.7675, 0, 0.5]]}}, "values": {"volume_Å3_per_atom": 18.59, "density_g_per_cm3": 5.2, "formation_energy_eV_per_atom": -0.723, "band_gap_eV": 0.0, "magnetic_order": "none"}, "notes_on_the_results": {"notes": ["Relaxed YNiAl: space group P-62m, 9 atoms in the primitive cell, 18.59 Å³ per atom, 5.20 g/cm³", "Neighbours: Y has 5 Ni (4 at 2.88 and 1 at 2.94 Å), 6 Al (2 at 3.15 and 4 at 3.21 Å) and 4 Y at 3.67 Å. Ni1 has 6 Al at 2.54 Å and 3 Y at 2.94 Å. Ni2 has 3 Al at 2.78 Å and 6 Y at 2.88 Å. Al has 4 Ni (2 at 2.54 and 2 at 2.78 Å), 2 Al at 2.82 Å and 6 Y (2 at 3.15 and 4 at 3.21 Å). The shortest Ni–Ni distance is 3.89 Å.", "Formation energy: −0.723 eV per atom, from hcp Y (space group P6_3/mmc, antiferromagnetic in the lowest state that our search found in B3LYP, unlike the real metal), ferromagnetic fcc Ni (space group Fm-3m) and fcc Al (space group Fm-3m).", "Magnetism: no moments. No lower state with moments came from a search in r²SCAN, or from a start with high spins in B3LYP.", "r²SCAN had relaxed the crystal to 18.05 Å³ per atom.", "Band gap (B3LYP): none, so it is a metal."]}, "run_times": {"this_calculation": ["r²SCAN single point, 7 runs (9 atoms): from 5 s (112 k-points) to 31 s (637 k-points) on 4 vCPUs, summing to 1.8 min.", "r²SCAN relaxation, 2 runs (9 atoms, 5 steps): 35 s (637 k-points) and 37 s (270 k-points) on 4 vCPUs (Intel Xeon).", "B3LYP single point, 3 runs (9 atoms, 112 k-points): from 2.0 min to 5.2 min (spin-polarised) on 16 vCPUs, summing to 9.3 min.", "B3LYP relaxation (9 atoms, 112 k-points, 6 steps): 3.9 min on 16 vCPUs (Intel Xeon).", "Together these used 3.7 vCPU-hours."]}}